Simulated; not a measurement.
{"formula": "SnGe7Te8", "space_group": "R3m", "property": "self-trapping of a carrier as a small polaron", "of": {"carrier": "hole"}, "method": {"name": "r²SCAN+rVV10 supercell at one k-point, searched from several distortions in PBEsol, with the carrier's self-interaction avoided by taking its energy from an orbital of the distorted, neutral cell and its forces from a run with a twentieth of it", "program": "VASP 6.6.1, with our DFT code for the permittivities", "known_error": "In 34 cases in oxides and halides, of which only three were free holes, it agreed with measurement on whether a carrier traps itself."}, "notes": ["Only a few of the crystal's bonds and sites were distorted, so a trap elsewhere isn't ruled out.", "The values leave out spin–orbit coupling.", "The remaining notes are on the crystal's structure and ground state.", "The ground state's two gaps alone don't show whether spin–orbit coupling has inverted the bands."], "caution": "The crystal's structure or ground state is in some doubt; see the notes after the results.", "values": {"trapping_energy_eV": 0.0}, "structure": {"cell": {"a": 8.415, "c": 21.837}, "sites": [["Sn", "3a", 0, 0, 0], ["Ge", "3a", 0, 0, 0.4979], ["Ge", "9b", 0.1672, 0.8328, 0.3267], ["Ge", "9b", 0.1662, 0.8338, 0.8279], ["Te", "3a", 0, 0, 0.2611], ["Te", "3a", 0, 0, 0.7614], ["Te", "9b", 0.1619, 0.8381, 0.5923], ["Te", "9b", 0.1685, 0.8315, 0.0964]], "relaxed_in": "r²SCAN+rVV10", "starting_structure": "an ordered model of a disordered alloy, made by putting other elements into a structure from the Materials Project or the Crystallography Open Database and relaxing it with the learned potential PET-OMat"}, "ground_state": {"method": "r²SCAN+rVV10", "program": "our DFT code", "energy_above_hull_meV_per_atom": 30, "magnetic_order": "none"}, "notes_on_the_results": {"notes": ["The supercell has 64 atoms, and its images lie 12.1 Å apart. In that cell, at one mean-value k-point, away from Γ, VASP relaxed seven starting distortions with PBEsol, in which none bound the hole, and then the likeliest of them with r²SCAN+rVV10. In r²SCAN+rVV10, at that k-point, the undistorted cell's highest filled orbital is 63% on Te, 30% on Ge and 7% on Sn, counting only what lies within spheres about the atoms.", "No self-trapped hole was found. From the likeliest starting structure it spread too far to count as localised in both functionals, even when the forces that it exerts on the atoms were artificially increased. So the trapping energy is given as 0. A large polaron, wider than the cell, isn't ruled out.", "A starting distortion around a single atom was calculated for Te, Ge and Sn. A lower state may have been missed, since the starting structures covered two of the four sites of Te and two of the three sites of Ge.", "The remaining notes are on the crystal's structure and ground state.", "In r²SCAN+rVV10, a gap as narrow as this crystal's is often half the real one, or less."]}, "run_times": {"this_property": ["Our DFT code, r²SCAN single point, 2 runs (16 atoms): 9 s (3×3×3 k-mesh) and 27 s (108 k-points) on 4 vCPUs (Intel Xeon 6975P-C).", "Our DFT code, r²SCAN single point with band energies, 3 runs (16 atoms, 4×4×4 k-mesh): from 13 s (bands at 3 k-points) to 1.9 min (bands at 50 k-points) on 4 vCPUs, summing to 2.9 min.", "Our DFT code, r²SCAN DFPT permittivity and Born charges with their ground state (16 atoms, 25 k-points): 4.3 min on 16 vCPUs (AMD EPYC).", "Our DFT code, r²SCAN DFPT Γ-point phonons with their ground state (16 atoms, 25 k-points): 29 min on 16 vCPUs (AMD EPYC)."]}}